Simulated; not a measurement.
{"formula": "Y3MgIr3Zn2", "space_group": "Amm2", "property": "orbital make-up of the electronic states", "method": {"name": "r²SCAN, with Löwdin's projections of the states", "program": "our DFT code", "known_error": "In our tests on 61 crystals, our DFT code and VASP agreed within 0.05 eV on a centre and 1 point on a share nine times in ten, but another choice of orbitals often changes a share by 10 to 60% of itself, and typically moves a centre by 0.1 eV, or by 0.3 for an early metal's d and 0.7 for a metal's p."}, "notes": ["Our DFT code projects the states on free atoms' orbitals, made orthogonal by Löwdin's method, and our own script averages over energy, so counts and shares are approximate.", "A shell's centre is the mean energy of the middle 80% of its filled states, over all its element's atoms, and its marks are the means around their 10% and 90% points. Its count includes its share of the bonds, so a formally empty shell has one too.", "In our tests against measurement (in arXiv:1505.05245 and arXiv:2007.11150), r²SCAN put the d states of Zn and Cd 1.6 to 3.2 eV too high.", "Energies are from the Fermi level, and states are counted down to −12 eV, or −17 for Y 4d and Zn 3d. A shell may have gaps between its marks, so its centre is a mean and needn't be a level. Weight in a distant band can pull a mark far out, and the centre too.", "Densities of states are of both spins, and are converged to about 5%, except beside narrow peaks and in dips. Those at the Fermi level are averaged over about 0.1 eV, so beside a steep edge they take in its tail.", "The rest of the states lies in shells that aren't named, such as most elements' outer s, or in no orbital, as between the atoms. Most metals' empty p shells aren't projected on, so their neighbours' counts and shares take in part of that weight.", "The d shell of Y is wide enough to take in part of the neighbours' states, so its weight in the filled states and at the Fermi level can be too high.", "These states are calculated without spin–orbit coupling, which would split Ir 5d."], "structure": {"cell": {"a": 3.977, "b": 12.317, "c": 7.119}, "sites": [["Y", "2a", 0, 0, 0], ["Y", "4d", 0, 0.2087, 0.396], ["Mg", "2b", 0.5, 0, 0.3606], ["Ir", "2a", 0, 0, 0.6085], ["Ir", "4e", 0.5, 0.1671, 0.1], ["Zn", "4e", 0.5, 0.1233, 0.7188]], "relaxed_in": "r²SCAN", "starting_structure": "a calculated one from the Open Quantum Materials Database"}, "values": {"filled_shells": {"Y 4d": {"electrons_per_atom": 2.2, "centre_eV": -2.77, "lower_mark_eV": -4.9, "upper_mark_eV": -0.7}, "Ir 5d": {"electrons_per_atom": 8.4, "centre_eV": -2.45, "lower_mark_eV": -3.7, "upper_mark_eV": -1.5}, "Zn 3d": {"electrons_per_atom": 10.0, "centre_eV": -7.22, "lower_mark_eV": -7.4, "upper_mark_eV": -7.0}}, "states_at_the_fermi_level_per_eV_per_atom": 0.45, "mean_states_per_eV_per_atom_in_ranges_from_the_fermi_level": {"−1.5 to 0 eV": 0.41, "−0.3 to 0 eV": 0.33, "0 to 0.3 eV": 0.58, "0 to 1.5 eV": 0.66}, "shares_at_the_fermi_level_percent": {"Y 4d": 41, "Ir 5d": 22, "the rest": 36}, "states_at_the_fermi_level_per_eV_per_atom_of_its_element": {"Y 4d": 0.55, "Ir 5d": 0.3, "Zn 3d": 0.009}}, "ground_state": {"method": "r²SCAN", "program": "our DFT code", "energy_above_hull_meV_per_atom": 13, "magnetic_order": "none"}, "notes_on_the_results": {"notes": ["Within 1.5 eV of the Fermi level the density of states, per eV and atom and averaged over about 0.1 eV, is highest (0.81) at +1.35 eV. Within 1.5 eV of the Fermi level it is lowest (0.26) at −0.30 eV."]}, "run_times": {"this_property": ["Our DFT code, r²SCAN single point with density of states (9 atoms, 324 k-points, 2,057-point k-mesh for the density of states): 42 s on 16 vCPUs (AMD EPYC)."]}}